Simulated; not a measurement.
{"formula": "KTaP2O6(P2O7)", "space_group": "P2_12_12_1", "property": "band gap", "method": {"name": "HSE06, without phonons or spin–orbit coupling, but for the values that name the coupling", "program": "dft"}, "notes": ["The change that spin–orbit coupling makes to the gap is from HSE06 made self-consistent with it.", "HSE06's band edges weren't searched for again with the coupling, so its gap with that may really be narrower."], "caution": "The crystal's structure or ground state is in some doubt; see the notes after the results.", "values": {"band_gap_eV": 5.47, "gap_type": "direct", "valence_top_at": "Γ", "conduction_bottom_at": "Γ", "least_direct_gap_eV": 5.47, "band_gap_with_spin_orbit_eV": 5.38, "least_direct_gap_with_spin_orbit_eV": 5.38}, "structure": {"cell": {"a": 7.072, "b": 8.453, "c": 17.972}, "sites": [["K", "4a", 0.2402, 0.2006, 0.024], ["Ta", "4a", 0.2273, 0.7812, 0.7906], ["P", "4a", 0.0587, 0.7868, 0.073], ["P", "4a", 0.0803, 0.3921, 0.5729], ["P", "4a", 0.0992, 0.8418, 0.3207], ["P", "4a", 0.0984, 0.4005, 0.8344], ["O", "4a", 0.0083, 0.2688, 0.5119], ["O", "4a", 0.0052, 0.8328, 0.8542], ["O", "4a", 0.042, 0.557, 0.5543], ["O", "4a", 0.0523, 0.8414, 0.4], ["O", "4a", 0.0683, 0.3005, 0.2317], ["O", "4a", 0.0833, 0.8321, 0.7022], ["O", "4a", 0.0989, 0.399, 0.9158], ["O", "4a", 0.1168, 0.2394, 0.3828], ["O", "4a", 0.1346, 0.563, 0.7976], ["O", "4a", 0.15, 0.9361, 0.0919], ["O", "4a", 0.185, 0.9974, 0.2905], ["O", "4a", 0.1978, 0.6384, 0.0787], ["O", "4a", 0.2436, 0.7075, 0.2961]], "relaxed_in": "r²SCAN", "starting_structure": "a calculated one from the Materials Project"}, "ground_state": {"method": "r²SCAN", "program": "dft", "energy_above_hull_meV_per_atom": 0, "band_gap_eV": 4.32, "band_gap_with_spin_orbit_eV": 4.21, "magnetic_order": "none"}, "notes_on_the_results": {"notes": ["The remaining notes are on the crystal's structure and ground state.", "The ground state's band edges weren't searched for again with spin–orbit coupling, so its gap with that may be too wide."], "on_the_method": {"known_error": "In our tests on 35 oxides of early transition metals to which it gave over 4 eV, HSE06's gap was always wider than the measured one, mostly an edge of absorption, by 1.0 eV on average."}}, "run_times": {"this_property": ["HSE06 single point with band energies (76 atoms, 9 k-points, bands at 8 k-points): 4.1 min on 32 vCPUs (Intel Xeon).", "HSE06 single point (76 atoms, 4 k-points): 75 s on 32 vCPUs (Intel Xeon).", "HSE06+SOC single point (76 atoms, 4 k-points): 10 min on 32 vCPUs (Intel Xeon).", "Together these used 8.2 vCPU-hours."]}}